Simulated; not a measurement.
{"formula": "Li4PaNp3S8", "space_group": "R-3m", "property": "band gap", "method": {"name": "HSE06, without phonons or spin–orbit coupling", "program": "dft", "known_error": "In our tests HSE06 left no gap in two magnets that are measured to have one of about 1 eV or more."}, "notes": ["The calculation keeps the crystal's symmetry, so it could miss a gap that needs orbitals or charges to order, or atoms to pair.", "The remaining notes are on the crystal's structure and ground state.", "Few compounds of Pa have been made, so a missing competing phase is likelier than usual.", "A partly filled 5f shell has several states in r²SCAN, and a calculation can end in one that is up to 0.1 eV per atom above the lowest, with another gap and another ranking of the magnetic orders.", "The ground state's moments on protactinium and neptunium are the spins alone, without the orbital moments that spin–orbit coupling brings. The real moments on protactinium and neptunium, and their order, may be quite different, or they may vanish.", "r²SCAN puts the filled 5f levels of protactinium and neptunium too high and the empty ones too low, which can close a gap, and then makes its magnetic order unreliable.", "r²SCAN can give a metal moments that are too large, or that the real one lacks, and can choose the wrong order."], "caution": "Some of these results are doubtful; see the notes after them.", "values": {"band_gap_eV": 0.0}, "structure": {"cell": {"a": 7.942, "c": 18.678}, "sites": [["Li", "3a", 0, 0, 0], ["Li", "9e", 0.5, 0, 0], ["Pa", "3b", 0, 0, 0.5], ["Np", "9d", 0.5, 0, 0.5], ["S", "6c", 0, 0, 0.2521], ["S", "18h", 0.1633, 0.8367, 0.5857]], "relaxed_in": "r²SCAN", "starting_structure": "a calculated one from the Alexandria database"}, "ground_state": {"method": "r²SCAN", "program": "dft", "energy_above_hull_meV_per_atom": 42, "band_gap_eV": 0.0, "band_gap_with_spin_orbit_eV": 0.0, "magnetic_order": "ferromagnetic"}, "notes_on_the_results": {"notes": ["It isn't counted as a half-metal in HSE06: the minority spin has a gap of 3.42 eV, but the Fermi level lies at or beyond its upper edge.", "HSE06's state is the lower of two that were found with the d or f orbitals filled differently, by 14 meV per atom.", "The remaining notes are on the crystal's structure and ground state.", "Spin–orbit coupling takes the ground state's density of states at the Fermi level from 0.22 to 0.27 per eV per atom."]}, "run_times": {"this_property": ["HSE06 single point with band energies (16 atoms, 50 k-points, bands at 4 k-points, spin-polarised): 11 min on 16 vCPUs (Intel Xeon).", "HSE06 single point with band energies, 3 runs (16 atoms, 50 k-points, bands at 4 k-points, spin-polarised): 7.6 to 45 min each on 32 vCPUs (Intel Xeon), summing to 63 min.", "PBEsol+U single point, 7 runs (16 atoms, 2×2×2 k-mesh, spin-polarised): 18 s to 2.1 min each on 4 vCPUs (Intel Xeon), summing to 9.2 min.", "PBEsol+U search for the lowest filling of the orbitals (16 atoms, 2×2×2 k-mesh, spin-polarised, light settings): 29 s on 4 vCPUs (Intel Xeon).", "Together these used 37 vCPU-hours."]}}